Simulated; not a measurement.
{"formula": "ZrSn2", "space_group": "Fddd", "property": "dilute substitutional solute", "of": {"solute": "Pd"}, "method": {"name": "r²SCAN supercell, relaxed in a fixed cell and corrected for its strain", "program": "dft", "known_error": "In pure non-magnetic metals, plain r²SCAN missed 22 measured heats of solution by 0.13 eV on average and up to 0.5, 32 changes of volume by 0.6 Å³ and up to 3.8, with transition metals' the worst, and 18 bindings with a vacancy by 0.07 eV and up to 0.2, and all three heats at saturation were 0.3 to 0.7 eV too high; no compound was checked."}, "notes": ["One atom of Pd took the place of one of Sn or Zr in a supercell of 48 atoms that repeats every 11.2 Å, and the atoms were relaxed in the fixed cell. Each of two unlike sites was calculated.", "The values leave out spin–orbit coupling."], "caution": "The crystal's structure or ground state is in some doubt; see the notes after the results.", "values": {"replaces": "Sn", "heat_of_solution_from_its_element_eV": 0.37, "chemical_potential_of_the_replaced_atom_for_that_heat_from_its_element_eV": -0.11, "heat_of_solution_at_saturation_eV": 1.77, "change_of_volume_Å3_per_solute_atom": -3.9}, "structure": {"origin_choice": 2, "cell": {"a": 5.692, "b": 9.658, "c": 9.952}, "sites": [["Zr", "8a", 0.125, 0.125, 0.125], ["Sn", "16f", 0.125, 0.456, 0.125]], "relaxed_in": "r²SCAN", "starting_structure": "a calculated one from the Materials Project"}, "ground_state": {"method": "r²SCAN", "program": "dft", "energy_above_hull_meV_per_atom": 0, "magnetic_order": "none"}, "notes_on_the_results": {"notes": ["Its heat of solution on Sn is 0.37 eV, counted from fcc Pd (space group Fm-3m, ferromagnetic in r²SCAN, unlike the real metal; the moments lower that metal by about 10 meV per Pd atom). That is for the growth of the host that favours the solute most, with a chemical potential, counted from the element at 0 K, of −0.11 eV for Sn, in equilibrium with solid Zr₅Sn₄ from the Materials Project. The heat would be 0.62 eV on Zr, in the growth that favours each. So those differences needn't be site preferences. The Pd prefers the site of Sn to that of Zr by 0.48 eV where the host is grown poorest in Sn, and the site of Sn to that of Zr by 0.14 eV where it is poorest in Zr. At saturation the heat on Sn is 1.77 eV, with chemical potentials, counted from the elements at 0 K, of −1.28 eV for Pd and 0.00 eV for Sn, in equilibrium with solid ZrPdSn from the Materials Project. The higher the heat at saturation, the less dissolves.", "With the Pd on Sn, relaxing moves the nearest atoms: 5 Zr by 0.02 Å outwards on average; 5 Sn by 0.14 to 0.29 Å inwards. The Pd ends 0.17 Å off the site, and as nearest neighbours has 5 Sn at 2.81 to 3.05 Å and 5 Zr at 3.05 to 3.34 Å. By the cell's stress and the host's bulk modulus, each atom of Pd would shrink the crystal by 3.9 Å³, or 17% of a mean atom's volume. The Pd has next to no moment.", "On Zr the Pd would change the volume by −3.4 Å³, and has 10 Sn at 2.90 to 3.33 Å.", "No site between the atoms was calculated. Each cell was relaxed again after the Pd had been pushed 0.3 Å off its place, so that no symmetry could hold it. That gained no more than 0.02 eV. A lower form may still have been missed. Zero-point motion and the entropy of vibrations are left out.", "The remaining notes are on the crystal's structure and ground state.", "Learned potentials relaxed some other structures of this formula and put them higher, and DFT didn't calculate them, so one may still be lower."]}, "run_times": {"this_property": ["Choice of a supercell: 3 s on 16 vCPUs (AMD EPYC).", "r²SCAN single point, 3 runs (6 atoms, 10×10×10 k-mesh): 19 s each on 4 vCPUs, summing to 57 s.", "r²SCAN single point, 6 runs (48 atoms): from 48 s (16 k-points, spin-polarised) to 3.6 min (5×5×5 k-mesh) on 16 vCPUs (AMD EPYC), summing to 11 min.", "r²SCAN relaxation in a fixed cell, 7 runs (48 atoms, 16 k-points): from 25 s (4 steps) to 88 s (8 steps) on 16 vCPUs (AMD EPYC), summing to 5.5 min.", "Together these used 4.4 vCPU-hours.", "Its runs, timed or not, include those on the perfect crystal, but not any shared ones behind its elements' energies and its competing phases."]}}